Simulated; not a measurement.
{"formula": "Ba2ZnHfS5", "space_group": "Cmc2_1", "property": "orbital make-up of the electronic states", "method": {"name": "r²SCAN+rVV10, with Löwdin's projections of the states", "program": "our DFT code", "known_error": "In our tests on 61 crystals, our DFT code and VASP agreed within 0.05 eV on a centre and 1 point on a share nine times in ten, but another choice of orbitals often changes a share by 10 to 60% of itself, and typically moves a centre by 0.1 eV, or by 0.3 for an early metal's d and 0.7 for a metal's p."}, "notes": ["Our DFT code projects the states on free atoms' orbitals, made orthogonal by Löwdin's method, and our own script averages over energy, so counts and shares are approximate.", "A shell's centre is the mean energy of the middle 80% of its filled states, over all its element's atoms, and its marks are the means around their 10% and 90% points. Its count includes its share of the bonds, so a formally empty shell has one too.", "In our tests against measurement (in arXiv:1505.05245 and arXiv:2007.11150), r²SCAN put the d states of Zn and Cd 1.6 to 3.2 eV too high.", "Energies are from the valence-band top, and states are counted down to −17 eV. A shell may have gaps between its marks, so its centre is a mean and needn't be a level. Weight in a distant band can pull a mark far out, and the centre too.", "The shares of the highest filled and the lowest empty state are means over any states that are degenerate with them. Those within 0.3 eV can differ, since a flatter band nearby can outweigh that state.", "The rest of the states lies in shells that aren't named, such as most elements' outer s, or in no orbital, as between the atoms. Most metals' empty p shells aren't projected on, so their neighbours' counts and shares take in part of that weight.", "The empty d shell of Ba is projected on for the shares, and not for the counts.", "The d shell of Ba is wide enough to take in part of the neighbours' states, so its weight in the filled states can be too high.", "These states are calculated without spin–orbit coupling, which would split Ba 5p and Hf 5d.", "The remaining notes are on the crystal's structure and ground state.", "The gap in r²SCAN+rVV10 is typically 20 to 30% too narrow, by our tests."], "values": {"filled_shells": {"Ba 5p": {"electrons_per_atom": 6.0, "centre_eV": -11.86, "lower_mark_eV": -12.9, "upper_mark_eV": -10.6}, "Zn 3d": {"electrons_per_atom": 10.0, "centre_eV": -6.0, "lower_mark_eV": -6.2, "upper_mark_eV": -5.4}, "Hf 5d": {"electrons_per_atom": 2.6, "centre_eV": null, "lower_mark_eV": null, "upper_mark_eV": -1.6}, "S 3p": {"electrons_per_atom": 5.1, "centre_eV": -1.97, "lower_mark_eV": -4.0, "upper_mark_eV": -0.6}}, "shares_within_0.3_eV_of_the_valence_band_top_percent": {"S 3p": 89, "Ba 5d": 4, "Zn 3d": 3, "Hf 5d": 1, "the rest": 3}, "shares_within_0.3_eV_of_the_conduction_band_bottom_percent": {"Hf 5d": 63, "Ba 5d": 15, "S 3p": 9, "the rest": 12}, "shares_of_the_highest_filled_state_percent": {"S 3p": 90, "Ba 5d": 4, "Zn 3d": 3, "the rest": 2}, "shares_of_the_lowest_empty_state_percent": {"Hf 5d": 60, "Ba 5d": 21, "S 3p": 7, "the rest": 12}}, "structure": {"cell": {"a": 3.94, "b": 17.849, "c": 12.592}, "sites": [["Ba", "4a", 0, 0.1128, 0], ["Ba", "4a", 0, 0.1273, 0.3781], ["Zn", "4a", 0, 0.443, 0.2429], ["Hf", "4a", 0, 0.2086, 0.6736], ["S", "4a", 0, 0.0627, 0.6437], ["S", "4a", 0, 0.2881, 0.0408], ["S", "4a", 0, 0.3063, 0.3105], ["S", "4a", 0, 0.3457, 0.6857], ["S", "4a", 0, 0.499, 0.4028]], "relaxed_in": "r²SCAN+rVV10", "starting_structure": "a calculated one from the Alexandria database"}, "ground_state": {"method": "r²SCAN+rVV10", "program": "our DFT code", "energy_above_hull_meV_per_atom": 33, "magnetic_order": "none"}, "notes_on_the_results": {"notes": ["Part of Hf 5d lies far down, among the s bands, which pull its lower mark down to −11.7 eV, and can pull its centre too, which comes out at −3.72 eV, so neither is given as a value.", "The highest energy at which Ba 5p holds most of the states is −11.17 eV, with no empty range between that and the next filled states."]}, "run_times": {"this_property": ["Our DFT code, r²SCAN+rVV10 single point with density of states, 2 runs (18 atoms, 147 k-points, 1,125-point k-mesh for the density of states): 2.6 min each on 16 vCPUs (AMD EPYC).", "Of these, the runs added for the analysis of the shells (methods run: r²SCAN+rVV10) used 42 vCPU-minutes.", "Of these, the runs added for the analysis of the band edges (methods run: r²SCAN+rVV10) used 42 vCPU-minutes.", "A calculation may also rest on runs that weren't added for it."]}}